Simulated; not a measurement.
{"formula": "CuMgPtO4", "space_group": "Imma", "property": "electric field gradients and quadrupole couplings", "method": {"name": "r²SCAN+U (U = 3 eV on Cu)", "program": "dft", "known_error": "In our tests on 74 crystals, none a known magnet or with a U, 83 quadrupole couplings lay typically 10% from the measured ones, but small ones can be far off, and in four salts with nearly degenerate d orbitals Fe's Mössbauer splittings were mostly 1.6 to 3 times too large."}, "notes": ["The gradients are for atoms at rest. Vzz is the tensor's principal value of largest size. A coupling is the size of eQVzz/h, for the isotope's tabulated quadrupole moment Q (Stone, IAEA, INDC(NDS)-0833, 2021). A site's number counts its element's sites in the structure's order.", "Spin–orbit coupling is left out, which can move the gradients at and beside Pt. In our tests it moved some heavy elements' by next to nothing, and Bi's in Bi₂Se₃ by over half.", "The gradients are those of the magnetic state, whose order, uneven filling of the orbitals or slight distortion can give a site a gradient or an asymmetry that the structure's symmetry forbids. Where it makes a site's atoms differ, the largest is given. An NQR line leaves out the hyperfine field of that order, which would split it.", "The remaining notes are on the crystal's structure and ground state.", "In our tests on ten oxides and oxychlorides of divalent Cu, the gap in r²SCAN with a U missed measured ones by 0.4 eV on average, and was from 1.0 too narrow to 0.4 too wide.", "r²SCAN+U can choose the wrong magnetic order, or give one to a crystal that really has none.", "Where Cu is beyond divalent, the gap and the moments can be false: r²SCAN with a U gave both to LaCuO₃, whose films are paramagnetic metals (Wang et al., arXiv:2504.07369, 2025)."], "caution": "Some of these results are doubtful; see the notes after them.", "structure": {"cell": {"a": 5.953, "b": 5.971, "c": 8.725}, "sites": [["Cu", "4e", 0, 0.25, 0.6483], ["Mg", "4c", 0.25, 0.25, 0.25], ["Pt", "4a", 0, 0, 0], ["O", "8h", 0, 0.0129, 0.2308], ["O", "8i", 0.2302, 0.25, 0.0111]], "relaxed_in": "r²SCAN+U (U = 3 eV on Cu)", "starting_structure": "a calculated one, made by putting other elements into a structure from the Materials Project or the Crystallography Open Database and relaxing it with the learned potential PET-OMat"}, "values": {"sites": {"Cu": {"Vzz_1e21_V_per_m2": -23.2, "asymmetry": 0.1, "Vzz_axis": "along a", "isotope": "63Cu", "quadrupole_coupling_size_MHz": 124, "highest_NQR_line_MHz": 61.9}, "Mg": {"Vzz_1e21_V_per_m2": 0.86, "asymmetry": 0.17, "isotope": "25Mg", "quadrupole_coupling_size_MHz": 4.13, "highest_NQR_line_MHz": 1.23}, "Pt": {"Vzz_1e21_V_per_m2": null}, "O1": {"Vzz_1e21_V_per_m2": -10.8, "asymmetry": 0.9, "isotope": "17O", "quadrupole_coupling_size_MHz": 6.72, "highest_NQR_line_MHz": 1.81}, "O2": {"Vzz_1e21_V_per_m2": -12.2, "asymmetry": 0.22, "isotope": "17O", "quadrupole_coupling_size_MHz": 7.56, "highest_NQR_line_MHz": 2.25}}}, "ground_state": {"method": "r²SCAN+U", "program": "dft", "energy_above_hull_meV_per_atom": 58, "magnetic_order": "antiferromagnetic"}, "notes_on_the_results": {"notes": ["In 10²¹ V/m², Vzz comes out as −13.0 (asymmetry 0.05) at Pt. That isn't given as a value, since it's what is left of large parts that cancel, on which our codes have disagreed.", "By Löwdin's projections, Cu's d orbitals hold 9.27 electrons, and dxy + dx²−y² − (dxz + dyz)/2 − dz² is −0.67, with z along the axis of Vzz. These counts move charge from anions to cations, so they compare only between sites with like neighbours, and to about 0.03 electron. A positive imbalance makes Vzz more positive, but uneven p orbitals, which aren't counted, often outweigh it.", "Where the asymmetry is near 1, Vzz's sign and axis say little.", "The remaining notes are on the crystal's structure and ground state.", "Started from a learned potential's guess instead, DFT relaxes the crystal into another form, with space group Imma and 10.78 Å³ per atom, which is 13 meV per atom lower, and which the energy above the hull doesn't count.", "The electrons with a U may settle in several states, and this is the lowest that a search found in this cell."]}, "run_times": {"this_property": ["r²SCAN+U single point with electric field gradients (28 atoms, 160 k-points, spin-polarised): 80 s on 16 vCPUs (AMD EPYC).", "r²SCAN+U single point (28 atoms, 160 k-points, spin-polarised): 99 s on 16 vCPUs (AMD EPYC).", "Together these used 48 vCPU-minutes."]}}